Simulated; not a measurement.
{"formula": "In2Se2S", "space_group": "C2/m", "property": "point defect", "of": {"defect": "Tm on In's site", "site": ["In", "4i", 0.3357, 0, -0.0011]}, "method": {"name": "r²SCAN+rVV10 supercell at one k-point, searched from several starting structures in PBEsol, corrected for its size, and set against HSE06's band edges, with the 4f electrons of Tm held in the core, as many as Tm³⁺ has", "program": "VASP 6.6.1, with our DFT code for the band edges and the permittivity, and pydefect 0.10.1 for the correction", "known_error": "This sort of defect wasn't checked systematically, but donors' levels deeper than 0.1 eV were 0.4 eV from measured ones on average, and anion vacancies' 0.6 eV; any level at which the 4f shell of Tm gains or loses an electron is missing, and so is any charge that needs one; formation energies were 0.5 eV off for Schottky and Frenkel pairs, nearly all in halides, and a like calculation of neutral oxygen vacancies was 0.8 eV off."}, "notes": ["Charges from +2 to −2 were calculated, in a supercell of 50 atoms whose images lie 10.4 Å apart. There, at one mean-value k-point, away from Γ, VASP relaxed 19 defect structures with PBEsol, and then, with r²SCAN+rVV10, the best at each charge that the defect held. A relaxation stops, often at its first step in the second functional, once it is predicted to gain under 4 meV more in the first or 8 meV in the second, and that gain is counted. One that runs out of steps may have up to 50 meV left. The size correction (after Kumagai and Oba) uses a static permittivity of 8.2 to 15.2 by axis. Of two sites it is on the one that is lowest at a charge of 0, by 0.94 eV in PBEsol. Its other charges were started only there, and on another site its levels may differ.", "An electron that might trap itself beside it wasn't sought. Only the nearest neighbours are listed, so longer bonds may be left out.", "The remaining notes are on the crystal's structure and ground state.", "The gap in r²SCAN+rVV10 is typically 20 to 30% too narrow, by our tests."], "caution": "Some of these results are doubtful; see the notes after them.", "structure": {"cell": {"a": 20.118, "b": 3.967, "c": 6.797, "beta": 88.14}, "sites": [["In", "4i", 0.1189, 0, 0.4444], ["In", "4i", 0.3357, 0, -0.0011], ["Se", "4i", 0.1009, 0, 0.8141], ["Se", "4i", 0.4396, 0, 0.7226], ["S", "4i", 0.2209, 0, 0.2099]], "relaxed_in": "r²SCAN+rVV10", "starting_structure": "a calculated one from the Alexandria database"}, "values": {"stable_charges": null, "transition_levels": null, "formation_energy_with_fermi_level_at_valence_band_top_eV": null, "formation_energy_with_fermi_level_in_mid_gap_eV": null}, "ground_state": {"method": "r²SCAN+rVV10", "program": "our DFT code", "energy_above_hull_meV_per_atom": 45, "magnetic_order": "none"}, "notes_on_the_results": {"notes": ["The band edges are HSE06's, by our DFT code, 2.0 eV apart. Aligned by the mean electrostatic potential, HSE06's valence-band top lies 0.28 eV below r²SCAN+rVV10's, and its conduction-band bottom 0.16 eV above r²SCAN+rVV10's, whose gap is 1.55 eV with the supercell's settings. Unless it is said below, a deep level stays put while those edges move, so its depth changes by that edge's shift.", "The defect's levels aren't settled, since at a charge of −2 the whole cell rearranged. Started from the same rearrangement, the perfect supercell falls by 1.01 eV in PBEsol, so at the search's rough settings the crystal itself isn't stable.", "The study goes on without counting those runs of the defect, so none of the numbers below is settled. As the Fermi level rises through the gap, the defect's charge goes from +1 to 0. (+1/0) lies 0.07 eV above the valence-band top and 1.92 eV below the conduction-band bottom: its hole traps itself on a single Se (one with 2 In and 1 Tm neighbours). That comes from the closed shell's own orbital, counted from the band edge, which avoids the self-interaction that spreads such a carrier. This level moves with that edge, so HSE06's shift is no part of its depth. This study doesn't try the perfect crystal, which may trap a hole as deeply by itself.", "At a charge of 0, it has 3 S at 2.64 to 2.74 Å and 3 Se at 2.82 to 2.85 Å, where In had 3 S at 2.68 to 2.71 Å and 3 Se at 2.70 to 2.77 Å. At a charge of +1 the defect has the trapped hole. 55% of its orbital is on one Se, with 13% in all on two S nearby. The Se's 2 bonds to In, of 2.52 to 2.68 Å, lengthen by between 0.05 and 0.09 Å, and its bond to Tm, of 2.82 Å, lengthens by 0.06 Å. The Se moves 0.33 Å relative to those neighbours.", "Formation energy, not settled: 0.39 eV with the Fermi level in mid-gap (0.31 eV at the valence-band top and 0.39 eV at the conduction-band bottom), under the conditions of growth that favour the defect most, with chemical potentials, counted from the elements at 0 K, of −4.66 eV for Tm and −0.56 eV for In, in equilibrium with solid In₂S₃ from the Materials Project and solid Tm₂S₃ from the Materials Project. The competing phases have Tm only as trivalent, so a real phase with another valence could raise the defect's least cost. These energies put the crystal 45 meV per atom above its competing phases of other formulas, so it is taken as level with them, which narrows the chemical potentials' range or fixes them.", "At a charge of −2 at least one starting structure didn't settle, or rearranged the whole cell, and is left out. The 4f electrons of Tm are held in the core, so any band edge, level or trapping that they would bring is left out.", "These further numbers aren't settled. Another state at a charge of −2 isn't counted, since the whole cell rearranged. If it is counted, then by r²SCAN+rVV10's own states, at +2, 0, −1 and −2, without the trapped one, (0/−2) lies 0.43 eV below the conduction-band bottom. A rearranged cell's energy may include the 1.01 eV that the perfect supercell gains too. The distortion that traps the hole costs 0.40 eV, so that its light would peak at 1.52 eV.", "The remaining notes are on the crystal's structure and ground state.", "The crystal's relaxation moved far from the starting structure."]}, "run_times": {"this_property": ["Our DFT code, r²SCAN single point, 2 runs (10 atoms): 8 s (36 k-points) and 16 s (144 k-points) on 4 vCPUs (AMD EPYC).", "Our DFT code, r²SCAN single point with band energies (10 atoms, 36 k-points, bands at 99 k-points): 9 s on 16 vCPUs (AMD EPYC).", "Our DFT code, r²SCAN single point with band energies, 2 runs (10 atoms, 36 k-points): 8 s (bands at 15 k-points) and 17 s (bands at 59 k-points) on 4 vCPUs (AMD EPYC).", "Our DFT code, HSE06 single point with band energies (10 atoms, 36 k-points, bands at 6 k-points): 94 s on 16 vCPUs (Intel Xeon).", "Our DFT code, r²SCAN single point with band energies (10 atoms, 100 k-points, bands at 4 k-points): 13 s on 4 vCPUs (Intel Xeon).", "Our DFT code, r²SCAN DFPT Γ-point phonons, permittivity and Born charges with their ground state (10 atoms, 60 k-points, 240-point k-mesh for the density and further k-points of its own for the field's response): 96 s on 16 vCPUs (Intel Xeon).", "pydefect, finite-size charge corrections, 22 runs: 2 to 6 s each on 4 vCPUs (AMD EPYC), summing to 59 s.", "Its runs, timed or not, include those on the perfect crystal, and any on an element, but not those behind its hull of competing phases."]}}